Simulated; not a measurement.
{"formula": "Hf3N4", "space_group": "I-43d", "property": "quasiparticle band gap", "method": {"name": "G₀W₀ from r²SCAN, without phonons or spin–orbit coupling, but for the values that name the coupling", "program": "dft", "known_error": "In our tests on nine chalcogenides, nitrides and silicides of early transition metals, G₀W₀ from r²SCAN missed the measured gap by 0.15 eV on average, and was usually too wide."}, "notes": ["For the gap with spin–orbit coupling, each band edge is moved as the coupling moves it in r²SCAN.", "The DFT code gives the quasiparticle levels, and our own scripts extrapolate them in plane waves and k-points and interpolate them onto a denser mesh of k-points.", "The remaining notes are on the crystal's structure and ground state.", "The measured crystal that matches it was made under high pressure, and may be only metastable at normal pressure.", "A real form can lie above another if it is made at high pressure or temperature. DFT can also misrank two forms, as r²SCAN puts rutile above anatase, and hcp Co above bcc."], "caution": "The crystal's structure or ground state is in some doubt; see the notes after the results.", "structure": {"cell": {"a": 6.708}, "sites": [["Hf", "12a", 0.375, 0, 0.25], ["N", "16c", 0.0649, 0.0649, 0.0649]], "relaxed_in": "r²SCAN", "starting_structure": "a measured one from the Crystallography Open Database"}, "values": {"band_gap_eV": 1.92, "gap_type": "direct", "valence_top_at": "Γ", "conduction_bottom_at": "Γ", "least_direct_gap_eV": 1.92, "numerical_error_eV": 0.08, "quasiparticle_weight_at_valence_top": 0.78, "quasiparticle_weight_at_conduction_bottom": 0.82, "gap_between_the_same_states_in_r²SCAN_eV": 1.36, "gap_between_the_same_states_with_bare_exchange_eV": 8.5, "band_gap_with_spin_orbit_eV": 1.82, "least_direct_gap_with_spin_orbit_eV": 1.82}, "measured": ["The measured band gap is 1.8 eV, at an unstated temperature, by x-ray absorption and emission, taken here to be of the form with space group I-43d (Yablonskikh et al., Physica Status Solidi, 2014).", "A measured gap includes the effects of vibrations and of spin–orbit coupling, which usually narrow it, and an optical one is lower again by the exciton's binding. Where the gap is indirect, a value that isn't said to be direct or indirect may be the lowest direct gap.", "Measured: band gap 1.8 eV (cubic (c-Hf3N4)).", "Measured: band gap 1.8 eV (cubic Th3P4 type, nearly direct; spectroscopy combined with theory, soft X-ray spectroscopy).", "Measured: band gap 2.05 eV (soft X-ray absorption and emission spectroscopy)."], "ground_state": {"method": "r²SCAN", "program": "dft", "energy_above_hull_meV_per_atom": 87, "band_gap_eV": 1.36, "band_gap_with_spin_orbit_eV": 1.25, "magnetic_order": "none"}, "notes_on_the_results": {"notes": ["On 125 k-points, with the screening and the empty bands cut off at 100 eV, G₀W₀'s gap is an unconverged 1.54 eV. Extrapolating the mesh, from 64 and 125 points, changes that by 0.00 eV. Extrapolating the basis, by runs with harder PAW files and cutoffs of up to 260 eV on a coarser mesh, and by a remainder that is fitted to higher cutoffs in small cells, changes it by +0.38 eV. The numerical error is about ±0.08 eV, mostly from the basis.", "The remaining notes are on the crystal's structure and ground state.", "The crystal lies 87 meV per atom above another structure of this formula, one from OQMD in space group C2/m."]}, "run_times": {"this_property": ["G₀W₀@r²SCAN quasiparticle energies with their ground state, 5 runs (14 atoms): from 10 s (2×2×2 k-mesh, 441 bands, 100 eV screening cutoff) to 67 s (2×2×2 k-mesh, 1,535 bands, 260 eV screening cutoff) on 4 vCPUs (AMD EPYC), summing to 2.8 min.", "G₀W₀@r²SCAN quasiparticle energies with their ground state (14 atoms, 5×5×5 k-mesh, 441 bands, 100 eV screening cutoff): 33 s on 16 vCPUs (AMD EPYC).", "r²SCAN single point with band energies, 2 runs (14 atoms, 4×4×4 k-mesh): 8 s (bands at 1 k-point) and 10 s (bands at 13 k-points) on 4 vCPUs (AMD EPYC).", "r²SCAN+SOC single point with band energies (14 atoms, 4×4×4 k-mesh, with a search for the band edges over many further k-points): 14 s on 16 vCPUs (AMD EPYC).", "Together these used 25 vCPU-minutes."]}}